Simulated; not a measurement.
{"formula": "Rb2USnS4", "space_group": "P2/m", "property": "altermagnetism and spin splitting", "method": {"name": "r²SCAN+rVV10", "program": "dft", "known_error": "Its classing of a given order agreed with a second analysis for all 137 antiferromagnets in our tests, so it is as sure as the calculated order and structure."}, "notes": ["The values leave out spin–orbit coupling.", "The remaining notes are on the crystal's structure and ground state.", "A partly filled 5f shell has several states in r²SCAN, and a calculation can end in one that is up to 0.1 eV per atom above the lowest, with another gap and another ranking of the magnetic orders.", "The moments on uranium are the spins alone, without the orbital moment, which opposes the spin and is usually as large or larger. The real moments on uranium, and their order, may be quite different, or they may vanish.", "r²SCAN puts the filled 5f levels of uranium too high and the empty ones too low, so the real gap may be much wider than r²SCAN's.", "r²SCAN+rVV10 can choose the wrong magnetic order, or give one to a crystal that really has none."], "values": {"is_altermagnet": false, "largest_spin_moment_within_a_sphere_μB": 1.92}, "structure": {"cell": {"a": 7.293, "b": 4.161, "c": 7.824, "beta": 107.29}, "sites": [["Rb", "1a", 0, 0, 0], ["Rb", "1e", 0.5, 0.5, 0], ["U", "1f", 0, 0.5, 0.5], ["Sn", "1g", 0.5, 0, 0.5], ["S", "2m", 0.2177, 0, 0.6934], ["S", "2n", 0.2453, 0.5, 0.3052]], "relaxed_in": "r²SCAN+rVV10", "starting_structure": "a calculated one from the Alexandria database"}, "ground_state": {"method": "r²SCAN+rVV10", "program": "dft", "energy_above_hull_meV_per_atom": 3, "magnetic_order": "antiferromagnetic"}, "notes_on_the_results": {"notes": ["In the calculated order, spins are parallel out to 4.16 Å, and opposed in all of the U–U pairs at 7.29 Å and in none at 7.82 Å. The real crystal's pattern can be another.", "It isn't an altermagnet, since a translation takes one spin's atoms to the other's, which makes the two spins' bands the same at every k-point. None of the orders that were searched is one."]}}